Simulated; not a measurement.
{"formula": "ZrPdZn", "space_group": "P6_3/mmc", "property": "Bader charges", "method": {"name": "r²SCAN, with Bader's analysis of the density", "program": "our DFT code", "known_error": "In our tests on over 100 crystals, our DFT code's and VASP's mean charges of an element differed by 0.01 e in the median, and by about 0.3 e at most, in perchlorates, where our DFT code's match a calculation with all the electrons."}, "notes": ["A Bader charge is not an oxidation state: in a salt it's usually smaller, and in an alloy it also counts how the atoms share the space.", "Our own script averages the atoms' charges, and gives any maximum of the density on a bond between two like atoms of a non-metal or metalloid to those atoms.", "Electrons between the atoms, as in an electride, count as an atom's unless the density has a maximum there."], "structure": {"cell": {"a": 4.527, "c": 5.621}, "sites": [["Zr", "2a", 0, 0, 0], ["Pd", "2c", "1/3", "2/3", 0.25], ["Zn", "2d", "1/3", "2/3", 0.75]], "relaxed_in": "r²SCAN", "starting_structure": "a calculated one from the Alexandria database"}, "values": {"mean_charges_e": {"Zr": 1.32, "Pd": -1.16, "Zn": -0.16}, "mean_basin_volumes_Å3": {"Zr": 14.6, "Pd": 20.7, "Zn": 14.6}}, "ground_state": {"method": "r²SCAN", "program": "our DFT code", "energy_above_hull_meV_per_atom": 0, "magnetic_order": "none"}, "run_times": {"this_property": ["Our DFT code, r²SCAN single point with Bader charges (6 atoms, 1,089 k-points): 13 s on 4 vCPUs (AMD EPYC)."]}}